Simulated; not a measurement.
{"formula": "VPd4Al", "space_group": "P4/mmm", "property": "Bader charges", "method": {"name": "r²SCAN, with Bader's analysis of the density", "program": "our DFT code", "known_error": "In our tests on over 100 crystals, our DFT code's and VASP's mean charges of an element differed by 0.01 e in the median, and by about 0.3 e at most, in perchlorates, where our DFT code's match a calculation with all the electrons."}, "notes": ["Sites are numbered by element in the order of the structure's list, and are given only where an element's atoms differ by 0.05 e or more.", "A Bader charge is not an oxidation state: in a salt it's usually smaller, and in an alloy it also counts how the atoms share the space.", "Our own script averages the atoms' charges, and gives any maximum of the density on a bond between two like atoms of a non-metal or metalloid to those atoms.", "Electrons between the atoms, as in an electride, count as an atom's unless the density has a maximum there.", "The remaining notes are on the crystal's structure and ground state.", "r²SCAN can give a metal moments that are too large, or that the real one lacks, and can choose the wrong order."], "caution": "The crystal's structure or ground state is in some doubt; see the notes after the results.", "structure": {"cell": {"a": 2.822, "c": 10.916}, "sites": [["V", "1a", 0, 0, 0], ["Pd", "2g", 0, 0, 0.3521], ["Pd", "2h", 0.5, 0.5, 0.1633], ["Al", "1d", 0.5, 0.5, 0.5]], "relaxed_in": "r²SCAN", "starting_structure": "a calculated one from the Alexandria database"}, "values": {"mean_charges_e": {"V": 1.1, "Pd": -0.78, "Al": 2.03}, "charges_of_unlike_sites_e": {"Pd1": -1.01, "Pd2": -0.55}, "mean_basin_volumes_Å3": {"V": 10.4, "Pd": 17.8, "Al": 5.3}}, "ground_state": {"method": "r²SCAN", "program": "our DFT code", "energy_above_hull_meV_per_atom": 47, "magnetic_order": "antiferromagnetic"}, "notes_on_the_results": {"notes": ["The remaining notes are on the crystal's structure and ground state.", "In its magnetic order, a distortion strains the crystal by up to 0.3%, which is averaged out in the structure that is given."]}, "run_times": {"this_property": ["Our DFT code, r²SCAN single point with Bader charges (12 atoms, 486 k-points, spin-polarised): 47 s on 16 vCPUs (AMD EPYC)."]}}